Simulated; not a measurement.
{"formula": "Sb2S3", "space_group": "P2_1/c", "property": "phonon spectrum", "method": {"name": "harmonic phonons by finite displacements in r²SCAN+rVV10", "program": "The DFT code for the forces and phonopy 4.13 for the interpolation, with our own scripts for the force constants and sums", "known_error": "In our tests of r²SCAN on insulators without moments, the highest optical frequency at Γ, without any longitudinal shift, was typically 1.3% from the measured one (91 crystals) and the entropy at 298 K 1.2% (62), with nine in ten within about 6 and 4%, but one soft polar mode was 30% too low."}, "notes": ["The force constants are from frozen waves at 8 distinct wavevectors, on a superlattice that is at least 8 Å across.", "The LO–TO splitting is from Born charges and ε∞ found by perturbation theory with r²SCAN.", "The sums over the modes are given whether or not the crystal survives to each temperature, and leave out anharmonicity and thermal expansion.", "An instability between the calculated wavevectors could be missed, as could a weak one to a uniform strain.", "The Debye temperature is that of a Debye spectrum with the same mean frequency, and can lie far from the usual one, which rests on the sound waves.", "The dispersion's lines are in the reciprocal axes of the conventional cell, and run from Γ up to the wave that doubles the primitive cell. A point with * is interpolated, which is least sure for the lowest branches, and can make a real mode imaginary. At ζ = 0 the longitudinal modes have their shift for that direction. On a superlattice under 10 Å across, a low mode with * can be off by half or more, as one was in our test of HfVGe. Here the interpolation may well make the lowest modes too soft.", "Wavevectors q are in the reciprocal axes of the conventional cell.", "The values leave out spin–orbit coupling.", "The remaining notes are on the crystal's structure and ground state.", "The gap in r²SCAN+rVV10 is typically 20 to 30% too narrow, by our tests."], "caution": "Some of these results are doubtful; see the notes after them.", "values": {"has_imaginary_modes": false, "highest_frequency_cm-1": 350, "optical_frequencies_at_gamma_cm-1": [29, 30, 40, 42, 47, 50, 59, 61, 66, 67, 76, 79, 81, 95, 96, 100, 101, 120, 125, 129, 131, 131, 136, 136, 137, 138, 140, 147, 152, 154, 157, 167, 169, 231, 234, 264, 267, 267, 271, 271, 272, 285, 287, 295, 297, 300, 302, 305, 311, 314, 316, 321, 327, 336, 339, 341, 350], "frequencies_at_zone_boundary_cm-1": {"q = (0, 0, 1/2)": [20, 20, 29, 29, 40, 40, 49, 49, 58, 58, 61, 61, 68, 68, 73, 73, 92, 92, 96, 96, 127, 127, 129, 129, 133, 133, 137, 137, 147, 147, 150, 150, 163, 163, 166, 166, 252, 252, 267, 267, 269, 269, 279, 279, 286, 286, 291, 291, 303, 303, 314, 314, 317, 317, 322, 322, 340, 340, 347, 347], "q = (0, 1/2, 0)": [21, 21, 24, 24, 38, 38, 45, 45, 53, 53, 56, 56, 74, 74, 78, 78, 96, 96, 101, 101, 122, 122, 131, 131, 135, 135, 136, 136, 140, 140, 150, 150, 155, 155, 168, 168, 232, 232, 266, 266, 268, 268, 272, 272, 286, 286, 296, 296, 304, 304, 310, 310, 316, 316, 323, 323, 338, 338, 350, 350], "q = (0, 1/2, 1/2)": [33, 33, 35, 35, 36, 36, 42, 42, 61, 61, 62, 62, 67, 67, 69, 69, 92, 92, 95, 95, 128, 128, 129, 129, 135, 135, 135, 135, 148, 148, 148, 148, 162, 162, 166, 166, 257, 257, 259, 259, 269, 269, 269, 269, 287, 287, 289, 289, 310, 310, 311, 311, 317, 317, 320, 320, 339, 339, 348, 348], "q = (1/2, 0, 0)": [46, 50, 51, 51, 56, 56, 60, 62, 63, 65, 71, 74, 75, 76, 78, 79, 95, 100, 102, 104, 114, 115, 120, 121, 124, 125, 127, 132, 140, 143, 145, 145, 151, 152, 161, 161, 231, 232, 234, 235, 270, 271, 278, 280, 285, 291, 293, 297, 297, 302, 304, 308, 313, 320, 327, 329, 333, 336, 338, 344], "q = (1/2, 1/2, 0)": [47, 47, 52, 52, 55, 55, 58, 58, 61, 61, 72, 72, 76, 76, 80, 80, 99, 99, 102, 102, 116, 116, 118, 118, 125, 125, 129, 129, 142, 142, 145, 145, 154, 154, 160, 160, 232, 232, 233, 233, 273, 273, 276, 276, 291, 291, 294, 294, 300, 300, 305, 305, 317, 317, 328, 328, 333, 333, 343, 343], "q = (1/2, 1/2, 1/2)": [50, 50, 52, 52, 57, 57, 59, 59, 68, 68, 68, 68, 72, 72, 78, 78, 94, 94, 95, 95, 117, 117, 118, 118, 131, 131, 132, 132, 144, 144, 146, 146, 152, 152, 157, 157, 233, 233, 234, 234, 272, 272, 274, 274, 291, 291, 295, 295, 299, 299, 303, 303, 322, 322, 324, 324, 335, 335, 342, 342], "q = (1/2, 0, 1/2)": [51, 51, 55, 55, 59, 59, 61, 61, 66, 66, 70, 70, 73, 73, 76, 76, 93, 93, 95, 95, 115, 115, 122, 122, 130, 130, 134, 134, 142, 142, 145, 145, 152, 152, 158, 158, 232, 232, 235, 235, 269, 269, 278, 278, 288, 288, 295, 295, 300, 300, 304, 304, 321, 321, 325, 325, 336, 336, 341, 341]}, "dispersion_cm-1": {"(ζ, 0, 0)": {"ζ = 0": [0, 0, 0, 29, 30, 40, 42, 47, 50, 59, 61, 66, 67, 76, 79, 81, 95, 96, 100, 101, 120, 125, 131, 131, 134, 136, 137, 138, 139, 144, 150, 152, 154, 165, 167, 169, 232, 234, 264, 267, 271, 271, 272, 283, 285, 287, 297, 300, 302, 302, 311, 314, 316, 319, 321, 327, 339, 341, 344, 350], "ζ = 1/4*": [30, 32, 34, 41, 47, 47, 51, 53, 55, 58, 63, 70, 71, 72, 75, 84, 100, 101, 102, 106, 113, 119, 121, 129, 130, 131, 134, 138, 145, 146, 148, 150, 157, 157, 159, 161, 231, 236, 247, 250, 271, 273, 277, 282, 288, 292, 292, 301, 305, 305, 305, 310, 315, 319, 321, 322, 335, 336, 343, 345], "ζ = 1/2": [46, 50, 51, 51, 56, 56, 60, 62, 63, 65, 71, 74, 75, 76, 78, 79, 95, 100, 102, 104, 114, 115, 120, 121, 124, 125, 127, 132, 140, 143, 145, 145, 151, 152, 161, 161, 231, 232, 234, 235, 270, 271, 278, 280, 285, 291, 293, 297, 297, 302, 304, 308, 313, 320, 327, 329, 333, 336, 338, 344]}, "(0, ζ, 0)": {"ζ = 0": [0, 0, 0, 29, 30, 40, 42, 47, 50, 59, 61, 66, 67, 77, 79, 81, 95, 96, 100, 101, 120, 125, 129, 131, 131, 135, 136, 137, 138, 141, 147, 152, 154, 157, 167, 169, 231, 234, 264, 267, 267, 271, 271, 275, 285, 287, 295, 297, 300, 305, 310, 311, 314, 316, 325, 327, 336, 339, 349, 350], "ζ = 1/4*": [11, 13, 22, 27, 29, 41, 44, 46, 50, 56, 59, 62, 70, 77, 78, 79, 95, 96, 101, 101, 121, 124, 130, 131, 132, 135, 136, 137, 138, 141, 148, 152, 154, 156, 167, 169, 231, 234, 264, 267, 268, 270, 271, 274, 286, 287, 296, 298, 300, 305, 310, 311, 315, 316, 324, 325, 337, 338, 349, 350], "ζ = 1/2": [21, 21, 24, 24, 38, 38, 45, 45, 53, 53, 56, 56, 74, 74, 78, 78, 96, 96, 101, 101, 122, 122, 131, 131, 135, 135, 136, 136, 140, 140, 150, 150, 155, 155, 168, 168, 232, 232, 266, 266, 268, 268, 272, 272, 286, 286, 296, 296, 304, 304, 310, 310, 316, 316, 323, 323, 338, 338, 350, 350]}, "(0, 0, ζ)": {"ζ = 0": [0, 0, 0, 29, 30, 40, 42, 47, 50, 59, 61, 66, 67, 76, 79, 81, 95, 96, 100, 101, 120, 125, 129, 131, 131, 136, 136, 137, 138, 139, 152, 154, 157, 164, 167, 169, 234, 264, 267, 267, 271, 271, 272, 281, 285, 287, 297, 299, 300, 302, 306, 314, 314, 316, 321, 327, 339, 341, 345, 350], "ζ = 1/4*": [10, 15, 28, 30, 33, 39, 45, 45, 50, 55, 63, 66, 68, 75, 76, 77, 94, 94, 96, 98, 124, 128, 129, 130, 131, 135, 137, 137, 140, 144, 152, 155, 157, 165, 166, 168, 240, 262, 267, 267, 269, 270, 276, 281, 284, 289, 293, 294, 302, 302, 311, 314, 316, 317, 320, 326, 339, 341, 345, 349], "ζ = 1/2": [20, 20, 29, 29, 40, 40, 49, 49, 58, 58, 61, 61, 68, 68, 73, 73, 92, 92, 96, 96, 127, 127, 129, 129, 133, 133, 137, 137, 147, 147, 150, 150, 163, 163, 166, 166, 252, 252, 267, 267, 269, 269, 279, 279, 286, 286, 291, 291, 303, 303, 314, 314, 317, 317, 322, 322, 340, 340, 347, 347]}}, "density_of_states": {"bin_width_cm-1": 20, "percent_of_modes": [1, 4, 11, 10, 5, 5, 11, 11, 3, 0, 0, 3, 3, 7, 8, 9, 7, 3]}, "mean_frequency_cm-1": 177, "mean_frequency_by_element_cm-1": {"Sb": 115, "S": 219}, "debye_temperature_of_the_mean_frequency_K": 340, "widest_gap_cm-1": 60, "branch_groups": [{"branches": 36, "range_cm-1": [0, 169], "kinetic_energy_percent": {"Sb": 57, "S": 43}}, {"branches": 24, "range_cm-1": [229, 350], "kinetic_energy_percent": {"S": 85, "Sb": 15}}], "zero_point_energy_meV_per_atom": 32.9, "vibrational_free_energy_meV_per_atom": {"50 K": 32, "100 K": 27, "200 K": 5, "298 K": -26, "600 K": -166, "1000 K": -411}, "vibrational_entropy_J_per_K_mol_atoms": {"50 K": 5.7, "100 K": 13.8, "200 K": 26.6, "298 K": 35.5, "600 K": 52.2, "1000 K": 64.8}, "isochoric_heat_capacity_J_per_K_mol_atoms": {"50 K": 8.4, "100 K": 15.2, "200 K": 21.2, "298 K": 23.1, "600 K": 24.4, "1000 K": 24.8}, "isochoric_specific_heat_at_298_K_J_per_g_K": 0.34, "mean_on_site_force_constant_N_per_m": {"Sb": 147, "S": 107}, "rms_displacement_along_one_axis_at_298_K_Å": null, "rms_displacement_along_one_axis_at_0_K_Å": null, "rms_displacement_by_axis_at_298_K_Å": null}, "measured": ["Measured on Sb2S3 (orthorhombic, Pnma): Debye temperature 310 K.", "Measured on Sb2S3 (phase not stated): Debye temperature 310 K (80 K).", "Measured on Sb2S3 (Pnma): heat capacity 119.8 J/(mol K).", "Measured on Sb2S3 (Pnma): heat capacity 119.87 J/(mol K), or 23.974 J/(K·mol of atoms) (298 K).", "Measured on Sb2S3 (Pnma): heat capacity 117.87 J/(mol K).", "Measured on Sb2S3 (stibnite, Pnma): standard entropy 182 J/(mol K) (298.15 K).", "Measured on Sb2S3 (phase not stated): standard entropy 182 J/(mol K) (298 K, black form).", "Measured on Sb2S3 (orthorhombic, Pnma): standard entropy 36.4 J/(K·mol of atoms)."], "structure": {"cell": {"a": 4.248, "b": 9.823, "c": 13.172, "beta": 108.32}, "sites": [["Sb", "4e", 0.1125, 0.1781, 0.4885], ["Sb", "4e", 0.3911, 0.1751, 0.7625], ["S", "4e", 0.0843, 0.6071, 0.6017], ["S", "4e", 0.3576, 0.1018, 0.348], ["S", "4e", 0.4101, 0.7072, 0.3767]], "relaxed_in": "r²SCAN+rVV10", "starting_structure": "a calculated one from the Open Quantum Materials Database"}, "ground_state": {"method": "r²SCAN+rVV10", "program": "dft", "energy_above_hull_meV_per_atom": 34, "magnetic_order": "none"}, "notes_on_the_results": {"notes": ["No mode is imaginary at the wavevectors that were calculated. Between them the interpolation dips to 12i cm⁻¹ in a few modes, which is probably its own error. Calculated directly at q = (1/8, 0, −1/8), where it gave 12i, the lowest mode is 14 cm⁻¹.", "The optical frequencies at Γ are without the shift of the longitudinal modes, which takes none above the highest.", "The zone's boundary is listed only where a wave doubles the cell. The softest mode there has 72% of its kinetic energy on Sb and 28% on S, and moves the atoms mostly along b.", "The displacements are unsettled and may be far off, and the sums at 50 to 200 K are less sure than the rest, since they rest on the longest waves, which the interpolation makes too soft.", "The remaining notes are on the crystal's structure and ground state.", "The crystal lies 34 meV per atom above another structure of this formula, one from the Materials Project in space group Pnma, whose strongest bonds, judged by their lengths, form chains."]}, "run_times": {"this_property": ["r²SCAN+rVV10 single point, 155 runs: from 10 s (20 atoms, 48 k-points) to 3.8 min (160 atoms, 8 k-points) on 16 vCPUs, summing to 1.7 h.", "r²SCAN DFPT permittivity and Born charges with their ground state (20 atoms, 32 k-points, further k-points of its own for the field's response): 79 s on 16 vCPUs (AMD EPYC).", "phonopy, phonon spectrum and thermal properties from given force constants (20 atoms): 12 s on 4 vCPUs (Intel Xeon).", "phonopy, phonon density of states from given force constants (20 atoms): 4 s on 4 vCPUs (Intel Xeon).", "phonopy, phonon dispersion from given force constants (20 atoms): 2 s on 4 vCPUs (Intel Xeon).", "Together these used 27 vCPU-hours."]}}